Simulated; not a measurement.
{"formula": "SrGe", "space_group": "Cmcm", "property": "Seebeck coefficient against doping and temperature", "of": {"carriers": "electrons"}, "method": {"name": "Boltzmann equation at a constant relaxation time, on r²SCAN's bands with spin–orbit coupling", "program": "The DFT code and BoltzTraP2 26.3.1", "known_error": "In our tests on six undoped semimetals at 300 K, it had the wrong sign in four, and missed the measured coefficients by 9 to 177 μV/K. In later tests with the DFT code on ScAs and WSi₂, whose bands overlap by over 1 eV, it had the right signs, and missed their small coefficients by up to 7 μV/K. Our only test on a doped crystal whose bands overlap by over 0.1 eV in r²SCAN was Cu₃SbSe₄, which is really a semiconductor, and there it missed measured coefficients by up to 340 μV/K."}, "notes": ["Each mass is that of one parabolic band with as many electrons and the same conductivity or Seebeck coefficient. Those are of the electrons alone, and count the undoped crystal's own among them.", "The values without an axis are for grains of all orientations side by side.", "While one sign of carrier conducts, the coefficient depends on how the relaxation time changes with energy, and not on its length. The second set of values has scattering in proportion to the density of states, which in doped crystals missed measurements by more, nearly always falling short, and sometimes had the wrong sign. Among undoped semimetals it had the measured sign in CoSi, NbP, NbAs, TaAs and ScAs, but on r²SCAN's bands not in Fe₂VAl.", "Doping only moves the Fermi level in the static crystal's bands, which is crude at 10²¹ per cm³. Phonon drag and polarons are left out, and whether the crystal can be so doped or so heated isn't calculated."], "caution": "Some of these results are doubtful; see the notes after them.", "values": {"net_doping_per_cm3": [1e+18, 1e+19, 1e+20, 1e+21], "seebeck_coefficient_microvolt_per_K": {"300 K": [-3, -3, -3, -5], "600 K": [-8, -8, -9, -13], "900 K": [-16, -16, -16, -22]}, "seebeck_coefficient_with_scattering_by_density_of_states_microvolt_per_K": {"300 K": [8, 8, 8, 17], "600 K": [15, 15, 16, 27], "900 K": [19, 19, 20, 29]}, "seebeck_coefficient_by_axis_microvolt_per_K": {"a": {"300 K": [5, 5, 6, 8], "600 K": [12, 12, 12, 16], "900 K": [19, 19, 20, 22]}, "b": {"300 K": [-26, -26, -26, -26], "600 K": [-53, -53, -53, -53], "900 K": [-78, -78, -77, -74]}, "c": {"300 K": [-3, -3, -4, -6], "600 K": [-11, -11, -11, -16], "900 K": [-23, -23, -23, -29]}}, "conductivity_over_relaxation_time_1e18_per_ohm_m_s": {"300 K": [140, 140, 140, 140], "600 K": [140, 140, 140, 150], "900 K": [140, 140, 140, 150]}, "conductivity_over_relaxation_time_by_axis_1e18_per_ohm_m_s": {"a": {"300 K": [130, 130, 130, 120], "600 K": [130, 130, 130, 120], "900 K": [130, 130, 130, 120]}, "b": {"300 K": [47, 47, 49, 67], "600 K": [48, 48, 50, 67], "900 K": [49, 49, 51, 68]}, "c": {"300 K": [230, 230, 230, 250], "600 K": [230, 230, 230, 250], "900 K": [230, 230, 240, 260]}}, "undoped_seebeck_coefficient_microvolt_per_K": {"300 K": -3, "600 K": -8, "900 K": -16}, "undoped_seebeck_coefficient_with_scattering_by_density_of_states_microvolt_per_K": {"300 K": 8, "600 K": 15, "900 K": 19}, "undoped_seebeck_coefficient_by_axis_microvolt_per_K": {"a": {"300 K": 5, "600 K": 12, "900 K": 19}, "b": {"300 K": -26, "600 K": -53, "900 K": -78}, "c": {"300 K": -3, "600 K": -11, "900 K": -23}}, "undoped_conductivity_over_relaxation_time_1e18_per_ohm_m_s": {"300 K": 140, "600 K": 140, "900 K": 140}, "undoped_conductivity_over_relaxation_time_by_axis_1e18_per_ohm_m_s": {"a": {"300 K": 130, "600 K": 130, "900 K": 130}, "b": {"300 K": 47, "600 K": 48, "900 K": 49}, "c": {"300 K": 230, "600 K": 230, "900 K": 230}}, "undoped_carriers_of_each_sign_per_cm3": {"300 K": 9.5e+20, "600 K": 9.9e+20, "900 K": 1.1e+21}, "fermi_level_above_the_conduction_band_bottom_eV": {"300 K": [0.35, 0.35, 0.36, 0.45], "600 K": [0.35, 0.35, 0.36, 0.44], "900 K": [0.34, 0.34, 0.35, 0.43]}, "conductivity_mass_in_electron_masses": {"300 K": [0.51, 0.51, 0.51, 0.55], "600 K": [0.52, 0.52, 0.53, 0.57], "900 K": [0.55, 0.55, 0.56, 0.6]}, "seebeck_mass_in_electron_masses": {"300 K": [1.1, 1.1, 1.1, 1.4], "600 K": [1.2, 1.2, 1.2, 1.5], "900 K": [1.3, 1.3, 1.4, 1.5]}, "highest_power_factor_over_relaxation_time_1e10_W_per_m_K2_s": {"300 K": 0.41, "600 K": 2.5, "900 K": 7.1}, "doping_at_that_power_factor_per_cm3": {"300 K": 1e+21, "600 K": 1e+21, "900 K": 1e+21}, "seebeck_coefficient_at_that_power_factor_microvolt_per_K": {"300 K": -5, "600 K": -13, "900 K": -22}, "overlap_of_these_bands_eV": 0.77}, "structure": {"cell": {"a": 4.829, "b": 11.385, "c": 4.19}, "sites": [["Sr", "4c", 0, 0.1364, 0.25], ["Ge", "4c", 0, 0.4297, 0.25]], "relaxed_in": "r²SCAN", "starting_structure": "a measured one from the Crystallography Open Database"}, "ground_state": {"method": "r²SCAN", "program": "dft", "energy_above_hull_meV_per_atom": 0, "magnetic_order": "none"}, "notes_on_the_results": {"notes": ["The undoped crystal's own electrons and holes change the coefficient by 10 μV/K or more up to 10²¹ per cm³ at 300 K, up to 10²¹ at 600 K and up to 10²¹ at 900 K, and the second set's often at heavier doping and lower temperature too. Those values hang on the overlap, and on giving electrons and holes the same relaxation time. r²SCAN can close a real gap.", "The bands have an overlap of 0.77 eV, against an overlap of 0.80 eV without spin–orbit coupling. A narrow gap or an overlap can change much with the method, and these results with it.", "Within 0.3 eV of their bottom, the conduction bands have minima at a point near k = (0, 0, 0.38) (2 valleys) and at a point near k = (0.21, 0.83, 0) (4 valleys, 0.17 eV higher). Here k is in the reciprocal axes of the conventional cell. Valleys with a barrier of under 15 meV between them count as one.", "BoltzTraP2 interpolated the bands from 823 k-points that symmetry leaves distinct, and misses further points in and around the overlap by about 5 meV.", "If the real crystal has a gap, even HSE06 may leave it too narrow or closed, since the structure was relaxed without one, which can move the bonds that set it.", "The undoped values hang on the overlap, and the coefficient above all on the assumption that electrons and holes have the same relaxation time. At 300, 600 and 900 K the two sets disagree even in its sign, so the bands alone don't settle it.", "The highest power factor is sought among the dopings of 10¹⁷ to 10²¹ per cm³ that give the coefficient the carriers' own sign, and leave the Fermi level within 0.5 eV of the overlap. At 300, 600 and 900 K it is still rising at one of those limits. At 300, 600 and 900 K its coefficient is under 100 μV/K in size, so the carriers' own conduction of heat would leave a poor thermoelectric.", "The remaining notes are on the crystal's structure and ground state.", "Learned potentials relaxed some other structures of this formula and put them higher, and DFT didn't calculate them, so one may still be lower."]}, "run_times": {"this_property": ["r²SCAN+SOC single point with band energies, 4 runs (4 atoms, 448 k-points): from 15 s (bands at 68 k-points) to 24 s (bands at 250 k-points) on 16 vCPUs (AMD EPYC), summing to 71 s.", "BoltzTraP2, band interpolation and Boltzmann transport (4 atoms, 5 bands, 823 irreducible k-points): 40 s on 4 vCPUs (AMD EPYC).", "BoltzTraP2, band interpolation and search for valleys (4 atoms, 5 bands, 823 irreducible k-points): 34 s on 4 vCPUs (AMD EPYC).", "Together these used 24 vCPU-minutes."]}}